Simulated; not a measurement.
{"material": "amorphous Al₀.₆Si₀.₄O₀.₃₈N₀.₈₈ on 4H-SiC", "family": "amorphous insulators on GaN and silicon carbide", "design": {"channel": "4H-SiC", "host": "Al", "guest": "Si", "share": 0.4, "nitrogen": 0.7}, "what": "one cell of amorphous Al₀.₆Si₀.₄O₀.₃₈N₀.₈₈", "formula": "Al35N51O22Si23", "method": "Quenched from the melt with the learned potential PET-MAD, which also gave the vibrations, and relaxed with its cell in r²SCAN (our DFT code). The gap with vibrations is from one snapshot, so its difference from the gap at rest is noisy. A gap is at Γ. It passes over one filled level for every 20 anions, and up to as many empty ones that are spread over fewer than ten atoms. The optical permittivity is from r²SCAN in VASP.", "check_against_measurements": {"summary": "Barriers for holes were compared with 18 photoemission values from three groups, mostly of simple oxides on GaN. A change of insulator within one group's values was 0.63 eV off, against 1.03 eV for predicting no change, but among the metal oxides alone it was hardly better than predicting no change. Barriers for electrons failed the same check (1.6 eV off, no better than no change), and oxynitrides, the interface's own dipole and the other properties are unchecked.", "properties": {"barrier for holes": {"bar": "missed, with an error in a change of 0.63 eV, where 0.5 was allowed and predicting no change gives 1.03", "least_change_taken_as_resolved": "0.65 eV"}}, "failed": {"barrier for electrons": "an error in a change of 1.63 eV, against a bar of 0.50 and 1.60 for predicting no change"}}, "known_limit": "Against 12 measured cases on GaN and SiC, ten of this method's conduction edges were within about 0.8 eV, as often high as low. MgO's was about 3 eV too low, and that of an oxide of Al and Ti 1.5 eV too high. So a change in the barrier for electrons between insulators was no better than predicting none.", "caveats": ["By our own rule, a cell is partly crystallised if its cations' strongest Bragg peak is over half a perfect crystal's. Glassy ones have 0.15 to 0.4 of it, and some lie between.", "The hybrid's gaps of these glasses can miss those of real films by about 2 eV either way. Silica's is 9.9 eV against a measured 8.9 (Afanas'ev and Stesmans, 2000), and MgO's barriers on GaN are 2.3 eV for holes and 0.1 for electrons, against a measured 1.2 and 2.8 (Supardan and colleagues, 2019)."], "quench_ps": 13.8, "partly_crystallised": false, "density_g_cm3": 2.801, "optical_permittivity_zz": 3.551, "gap_ev": {"r2scan": 3.174, "hse06": 4.034, "dielectric_dependent_pbe0": 5.049, "dielectric_dependent_pbe0_with_vibrations": 4.896}, "cations": {"Al": {"anions_around": 4.143, "median_bond_angstrom": 1.855}, "Si": {"anions_around": 3.957, "median_bond_angstrom": 1.726}}, "largest_force_left_ev_angstrom": 0.055, "structure_from_learned_potential": {"lattice_angstrom": [[11.667, 0.0, 0.0], [0.0, 11.667, 0.0], [0.0, 0.0, 11.667]], "sites_fractional": [["N", 0.4694, 0.5342, 0.6978], ["Si", 0.1044, 0.5766, 0.7983], ["O", 0.5891, 0.7066, 0.5934], ["O", 0.9385, 0.8071, 0.2898], ["Si", 0.6004, 0.8819, 0.3242], ["N", 0.4684, 0.2562, 0.6953], ["Al", 0.2566, 0.7458, 0.5234], ["N", 0.5657, 0.8026, 0.2069], ["Al", 0.1872, 0.9524, 0.3807], ["N", 0.0898, 0.421, 0.4843], ["N", 0.7504, 0.7566, 0.0185], ["Si", 0.8367, 0.5227, 0.2028], ["N", 0.0827, 0.0486, 0.9159], ["N", 0.2916, 0.3673, 0.6935], ["Al", 0.4713, 0.7987, 0.5472], ["Si", 0.9646, 0.2391, 0.666], ["N", 0.9998, 0.3616, 0.0668], ["O", 0.2245, 0.6028, 0.4749], ["N", 0.2656, 0.2747, 0.2947], ["Al", 0.8003, 0.2688, 0.81], ["N", 0.8251, 0.3891, 0.9006], ["Al", 0.8778, 0.6676, 0.9676], ["N", 0.8281, 0.9588, 0.1191], ["Si", 0.131, 0.0523, 0.0569], ["N", 0.609, 0.308, 0.3206], ["N", 0.8454, 0.3917, 0.4151], ["Si", 0.6111, 0.9769, 0.5718], ["Al", 0.0361, 0.8718, 0.9513], ["Al", 0.9511, 0.866, 0.1525], ["N", 0.4794, 0.153, 0.9407], ["O", 0.5057, 0.9364, 0.6617], ["Al", 0.1377, 0.3908, 0.9925], ["O", 0.1592, 0.8384, 0.8693], ["Al", 0.3239, 0.3911, 0.2126], ["Al", 0.1478, 0.408, 0.6262], ["Si", 0.0536, 0.427, 0.1928], ["N", 0.6355, 0.3688, 0.5604], ["O", 0.781, 0.7303, 0.7256], ["Al", 0.9487, 0.0998, 0.4064], ["Al", 0.9392, 0.2201, 0.143], ["N", 0.9753, 0.2126, 0.5167], ["Si", 0.758, 0.0475, 0.216], ["Al", 0.9285, 0.4586, 0.8064], ["Al", 0.4546, 0.8036, 0.0704], ["O", 0.9728, 0.838, 0.6643], ["Si", 0.3628, 0.2636, 0.5951], ["N", 0.8867, 0.9304, 0.8867], ["N", 0.2454, 0.2864, 0.9355], ["N", 0.7303, 0.9117, 0.6234], ["Al", 0.3683, 0.0427, 0.9539], ["N", 0.7298, 0.9486, 0.3247], ["N", 0.2831, 0.9245, 0.2681], ["O", 0.079, 0.1486, 0.1434], ["O", 0.3171, 0.9954, 0.8192], ["Al", 0.7874, 0.4106, 0.5602], ["N", 0.9075, 0.1561, 0.7723], ["Al", 0.1648, 0.9824, 0.7908], ["Si", 0.7748, 0.9016, 0.9932], ["Al", 0.5761, 0.0544, 0.0298], ["Si", 0.0464, 0.9097, 0.574], ["Al", 0.7693, 0.303, 0.3021], ["Al", 0.5866, 0.5451, 0.5867], ["Al", 0.698, 0.7245, 0.1658], ["N", 0.1601, 0.6939, 0.245], ["N", 0.6625, 0.2158, 0.7827], ["Si", 0.5399, 0.2134, 0.2311], ["Al", 0.21, 0.8238, 0.1768], ["O", 0.9752, 0.7608, 0.0384], ["O", 0.2688, 0.0788, 0.0652], ["O", 0.441, 0.3047, 0.1372], ["N", 0.4235, 0.3128, 0.469], ["Si", 0.7189, 0.7652, 0.6075], ["Al", 0.4051, 0.8802, 0.7584], ["N", 0.3477, 0.7727, 0.6529], ["N", 0.977, 0.5405, 0.2321], ["N", 0.1118, 0.2575, 0.6869], ["Si", 0.5516, 0.373, 0.4391], ["Al", 0.3872, 0.657, 0.7576], ["Al", 0.3969, 0.2878, 0.9896], ["Si", 0.2538, 0.6067, 0.1786], ["N", 0.1919, 0.4646, 0.1289], ["N", 0.4197, 0.7721, 0.8784], ["N", 0.8803, 0.363, 0.6807], ["O", 0.6228, 0.1111, 0.5482], ["Si", 0.0854, 0.5665, 0.5105], ["O", 0.2375, 0.6221, 0.8398], ["O", 0.778, 0.7528, 0.4752], ["Al", 0.377, 0.5834, 0.3991], ["N", 0.9763, 0.6349, 0.4511], ["Al", 0.8203, 0.6085, 0.429], ["N", 0.8509, 0.1507, 0.2759], ["N", 0.1105, 0.0169, 0.6491], ["Si", 0.1931, 0.3126, 0.8018], ["Si", 0.984, 0.3432, 0.4257], ["N", 0.2899, 0.162, 0.5204], ["O", 0.8926, 0.1553, 0.0051], ["Si", 0.5332, 0.2399, 0.8341], ["N", 0.3061, 0.7237, 0.0828], ["Al", 0.2709, 0.7442, 0.9277], ["O", 0.9369, 0.961, 0.4774], ["N", 0.0254, 0.3112, 0.2841], ["Al", 0.6145, 0.2302, 0.6338], ["N", 0.1064, 0.5596, 0.6556], ["N", 0.4757, 0.3703, 0.8821], ["Al", 0.1373, 0.1393, 0.5522], ["Si", 0.8596, 0.4052, 0.0341], ["O", 0.8403, 0.5485, 0.0567], ["N", 0.1071, 0.0854, 0.3848], ["N", 0.0963, 0.9184, 0.1029], ["N", 0.1005, 0.4281, 0.8396], ["N", 0.7575, 0.6205, 0.2721], ["O", 0.6666, 0.9734, 0.9474], ["O", 0.3901, 0.7265, 0.4403], ["N", 0.3583, 0.5376, 0.2546], ["Al", 0.3715, 0.0225, 0.195], ["Al", 0.8438, 0.8673, 0.4004], ["N", 0.8007, 0.3782, 0.1667], ["Al", 0.1361, 0.1989, 0.2806], ["Al", 0.8451, 0.8713, 0.7355], ["O", 0.5139, 0.5166, 0.4473], ["Al", 0.0221, 0.6728, 0.3068], ["N", 0.5492, 0.9002, 0.4557], ["N", 0.44, 0.1272, 0.2962], ["N", 0.6369, 0.1228, 0.1601], ["Si", 0.4307, 0.4058, 0.7494], ["O", 0.7433, 0.5576, 0.5547], ["N", 0.448, 0.9605, 0.0646], ["Si", 0.9375, 0.0826, 0.8935], ["N", 0.1455, 0.8474, 0.4859], ["Si", 0.3524, 0.209, 0.3887], ["N", 0.9719, 0.6081, 0.8535]]}, "structure_after_r2scan": {"lattice_angstrom": [[11.754, 0.234, -0.277], [0.234, 11.799, -0.015], [-0.277, -0.015, 11.367]], "sites_fractional": [["N", 0.477, 0.5336, 0.7052], ["Si", 0.1055, 0.5778, 0.8], ["O", 0.5932, 0.7047, 0.5972], ["O", 0.9331, 0.8066, 0.2863], ["Si", 0.6014, 0.883, 0.3213], ["N", 0.4794, 0.265, 0.6952], ["Al", 0.2585, 0.7428, 0.5226], ["N", 0.5684, 0.801, 0.2023], ["Al", 0.191, 0.9551, 0.3849], ["N", 0.088, 0.4218, 0.4831], ["N", 0.7577, 0.764, 0.0179], ["Si", 0.8363, 0.5192, 0.2019], ["N", 0.0767, 0.0453, 0.9142], ["N", 0.2968, 0.369, 0.6959], ["Al", 0.4722, 0.7987, 0.5475], ["Si", 0.9668, 0.2386, 0.6641], ["N", 0.9979, 0.3632, 0.0552], ["O", 0.2294, 0.5999, 0.4773], ["N", 0.2624, 0.269, 0.2906], ["Al", 0.8004, 0.2444, 0.8555], ["N", 0.8195, 0.3922, 0.8843], ["Al", 0.8817, 0.6709, 0.9704], ["N", 0.8315, 0.97, 0.1146], ["Si", 0.125, 0.0508, 0.0602], ["N", 0.6099, 0.3051, 0.3218], ["N", 0.844, 0.4011, 0.404], ["Si", 0.606, 0.9731, 0.5757], ["Al", 0.0371, 0.8725, 0.9513], ["Al", 0.9523, 0.8706, 0.152], ["N", 0.4711, 0.1514, 0.9402], ["O", 0.5034, 0.9292, 0.6637], ["Al", 0.1361, 0.3853, 0.9864], ["O", 0.1588, 0.8391, 0.8697], ["Al", 0.3185, 0.3872, 0.2162], ["Al", 0.0845, 0.412, 0.6424], ["Si", 0.0541, 0.4277, 0.1857], ["N", 0.6499, 0.3612, 0.5671], ["O", 0.7965, 0.7261, 0.7237], ["Al", 0.9505, 0.102, 0.4042], ["Al", 0.9319, 0.233, 0.1457], ["N", 0.9712, 0.2181, 0.511], ["Si", 0.7569, 0.051, 0.2146], ["Al", 0.9281, 0.4616, 0.8063], ["Al", 0.452, 0.804, 0.0681], ["O", 0.9805, 0.8463, 0.6657], ["Si", 0.365, 0.2729, 0.5959], ["N", 0.8841, 0.9331, 0.8829], ["N", 0.247, 0.2828, 0.935], ["N", 0.7278, 0.9059, 0.6259], ["Al", 0.3593, 0.05, 0.957], ["N", 0.727, 0.9496, 0.3207], ["N", 0.2869, 0.9238, 0.2744], ["O", 0.0666, 0.1488, 0.14], ["O", 0.3134, 0.9924, 0.8206], ["Al", 0.7952, 0.4119, 0.5561], ["N", 0.901, 0.1589, 0.761], ["Al", 0.1631, 0.9795, 0.7904], ["Si", 0.7736, 0.9061, 0.9898], ["Al", 0.5685, 0.0489, 0.0294], ["Si", 0.0492, 0.9127, 0.5708], ["Al", 0.7646, 0.3056, 0.2965], ["Al", 0.5925, 0.5454, 0.594], ["Al", 0.7008, 0.7254, 0.1606], ["N", 0.1566, 0.6934, 0.2437], ["N", 0.6644, 0.2061, 0.8043], ["Si", 0.5372, 0.2108, 0.2329], ["Al", 0.2119, 0.8217, 0.1835], ["O", 0.9796, 0.7649, 0.0374], ["O", 0.2602, 0.0774, 0.0699], ["O", 0.439, 0.3021, 0.144], ["N", 0.4275, 0.3135, 0.467], ["Si", 0.7214, 0.7612, 0.606], ["Al", 0.4064, 0.8783, 0.7638], ["N", 0.3517, 0.7715, 0.656], ["N", 0.977, 0.5406, 0.2239], ["N", 0.1154, 0.2511, 0.6881], ["Si", 0.5559, 0.3683, 0.4447], ["Al", 0.3949, 0.6569, 0.7631], ["Al", 0.3963, 0.2885, 0.9916], ["Si", 0.2512, 0.6057, 0.1787], ["N", 0.1876, 0.4635, 0.1255], ["N", 0.4199, 0.7695, 0.889], ["N", 0.9187, 0.3822, 0.6645], ["O", 0.6151, 0.1065, 0.5597], ["Si", 0.0929, 0.566, 0.507], ["O", 0.2382, 0.6203, 0.8444], ["O", 0.7776, 0.7524, 0.4719], ["Al", 0.3774, 0.5786, 0.405], ["N", 0.9789, 0.6368, 0.4464], ["Al", 0.8238, 0.6077, 0.428], ["N", 0.8479, 0.1549, 0.2742], ["N", 0.1131, 0.0192, 0.6442], ["Si", 0.2039, 0.3147, 0.7933], ["Si", 0.983, 0.3474, 0.4204], ["N", 0.2954, 0.1678, 0.5231], ["O", 0.8766, 0.1652, 0.9826], ["Si", 0.533, 0.2383, 0.8417], ["N", 0.3061, 0.7231, 0.0891], ["Al", 0.2701, 0.742, 0.93], ["O", 0.9369, 0.9636, 0.4723], ["N", 0.023, 0.313, 0.2775], ["Al", 0.6251, 0.2264, 0.6458], ["N", 0.1, 0.5686, 0.6551], ["N", 0.4783, 0.3692, 0.8929], ["Al", 0.1449, 0.1438, 0.5546], ["Si", 0.8568, 0.4124, 0.0227], ["O", 0.8308, 0.5506, 0.0501], ["N", 0.1083, 0.0879, 0.3865], ["N", 0.0947, 0.9201, 0.1079], ["N", 0.1038, 0.4278, 0.8293], ["N", 0.7574, 0.6177, 0.2687], ["O", 0.6586, 0.9715, 0.9431], ["O", 0.3897, 0.722, 0.441], ["N", 0.3548, 0.5307, 0.258], ["Al", 0.3703, 0.02, 0.1999], ["Al", 0.8434, 0.8658, 0.4003], ["N", 0.8045, 0.3751, 0.1565], ["Al", 0.1338, 0.1984, 0.2799], ["Al", 0.8504, 0.8674, 0.7313], ["O", 0.5173, 0.5111, 0.4538], ["Al", 0.0194, 0.6723, 0.3007], ["N", 0.5483, 0.897, 0.4538], ["N", 0.4441, 0.1244, 0.2991], ["N", 0.633, 0.1239, 0.1574], ["Si", 0.4346, 0.408, 0.7543], ["O", 0.745, 0.5565, 0.5534], ["N", 0.4439, 0.9615, 0.0665], ["Si", 0.9341, 0.0769, 0.8813], ["N", 0.1463, 0.8474, 0.4833], ["Si", 0.3562, 0.2072, 0.3897], ["N", 0.9763, 0.6024, 0.8637]]}, "run_times": ["r²SCAN and HSE06 on the channel's crystal in our DFT code (8 atoms): 8 s on 16 vCPUs (Intel Xeon).", "melt, quench and vibrations of the glass with PET-MAD, 6 runs (131 atoms): 1,250 to 4,583 s each on 4 vCPUs (AMD EPYC, Intel Xeon).", "r²SCAN relaxation of the glass in our DFT code, 6 runs (131 atoms): 103 to 404 s each on 16 vCPUs (AMD EPYC, Intel Xeon).", "levels of the glass in our DFT code, once with HSE06 and twice with dielectric-dependent PBE0, 6 runs (131 atoms): 139 to 274 s each on 16 vCPUs (AMD EPYC).", "melt and quench of the insulator on the channel with PET-MAD, 10 runs (301 atoms): 587 to 1,867 s each on 16 vCPUs (AMD EPYC, Intel Xeon).", "r²SCAN relaxation of the stack in our DFT code, 10 runs (397 atoms): 137 to 647 s each on 16 vCPUs (Intel Xeon)."]}